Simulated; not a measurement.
{"formula": "Mn8PoO16", "space_group": "P-1", "property": "relaxed structure and formation energy", "method": {"name": "r²SCAN+U (U = 1.7 eV on Mn)", "program": "dft", "known_error": "On oxides and halides with a U in our tests, it missed measured formation enthalpies by 0.03 eV per atom and volumes by 1% on average."}, "notes": ["DFT took every step of the relaxation. No distortion of lower symmetry was looked for, except any that an order of spins or orbitals brings, so the crystal may be unstable against one.", "The values with spin–orbit coupling rest on a further run, with no atom moved and the spins started along c. All the others leave it out.", "The hull is built from a list of measured and predicted phases of these elements, in the same method. Most of those were relaxed by a learned potential and then loosely by DFT, which in a few left the potential's cell as it was.", "The energies of the metals with a U, and of O₂, F₂ and Cl₂, each have a shift that is fitted to measured formation enthalpies.", "The density takes Po's mass number as 209.", "The states at the Fermi level are averaged over about 0.1 eV.", "A label such as Mn1 counts that element's sites, in the structure's order.", "Nearly all the compounds of Po from which the hull is built are copies of like elements' compounds, so a missing competing phase is likelier than usual.", "Polonium has no stable isotope, so this crystal is radioactive.", "r²SCAN+U can choose the wrong magnetic order, or give one to a crystal that really has none."], "caution": "Some of these results are doubtful; see the notes after them.", "structure": {"cell": {"a": 5.856, "b": 7.059, "c": 7.071, "alpha": 86.6, "beta": 77.58, "gamma": 77.94}, "sites": [["Mn", "2i", 0.0846, 0.4823, 0.1871], ["Mn", "2i", 0.1808, 0.8144, 0.48], ["Mn", "2i", 0.3256, 0.1827, 0.5215], ["Mn", "2i", 0.4183, 0.5183, 0.8198], ["Po", "1a", 0, 0, 0], ["O", "2i", 0.0712, 0.0495, 0.662], ["O", "2i", 0.0819, 0.2912, 0.385], ["O", "2i", 0.0966, 0.6593, 0.9573], ["O", "2i", 0.2303, 0.3822, 0.7093], ["O", "2i", 0.276, 0.6189, 0.2932], ["O", "2i", 0.3942, 0.3609, 0.0515], ["O", "2i", 0.4198, 0.9562, 0.3614], ["O", "2i", 0.4215, 0.7079, 0.6214]], "relaxed_in": "r²SCAN+U (U = 1.7 eV on Mn)", "before_relaxation": {"source": "a guess, made by putting other elements into another crystal's structure, with its cell estimated from like compounds, by learned potentials and a fit to DFT's volumes", "space_group": "P1", "cell": {"a": 5.778, "b": 7.017, "c": 7.059, "alpha": 87.94, "beta": 78.3, "gamma": 77.99}, "sites": [["Mn", "1a", 0, 0, 0], ["Mn", "1a", 0.0906, 0.2971, 0.3416], ["Mn", "1a", 0.2589, 0.6615, 0.3025], ["Mn", "1a", 0.3497, 0.9662, 0.6356], ["Mn", "1a", 0.5006, 0.9915, 0.0008], ["Mn", "1a", 0.592, 0.2952, 0.3332], ["Mn", "1a", 0.7607, 0.662, 0.2946], ["Mn", "1a", 0.8523, 0.9585, 0.6353], ["Po", "1a", 0.4558, 0.4776, 0.8152], ["O", "1a", 0.0808, 0.523, 0.1736], ["O", "1a", 0.0916, 0.1026, 0.5294], ["O", "1a", 0.1052, 0.8339, 0.7689], ["O", "1a", 0.2577, 0.128, 0.8661], ["O", "1a", 0.2596, 0.8516, 0.1057], ["O", "1a", 0.2819, 0.4349, 0.4672], ["O", "1a", 0.403, 0.1823, 0.1994], ["O", "1a", 0.4477, 0.7748, 0.4366], ["O", "1a", 0.5698, 0.5215, 0.1658], ["O", "1a", 0.5914, 0.106, 0.5308], ["O", "1a", 0.5939, 0.8271, 0.7699], ["O", "1a", 0.7432, 0.1276, 0.8674], ["O", "1a", 0.76, 0.8565, 0.1065], ["O", "1a", 0.7669, 0.4352, 0.4659], ["O", "1a", 0.9045, 0.1826, 0.2026], ["O", "1a", 0.9474, 0.7755, 0.4343]]}}, "values": {"formation_energy_eV_per_atom": -1.779, "energy_above_hull_meV_per_atom": 52, "band_gap_eV": 0.0, "states_at_fermi_level_per_eV_per_atom": 0.15, "unenhanced_sommerfeld_coefficient_mJ_per_K2_per_mol_of_atoms": 0.35, "density_g_per_cm3": 5.38, "volume_Å3_per_atom": 11.16, "magnetic_order": "ferromagnetic", "kind_of_order_is_decided_in_this_method": false, "net_moment_μB_per_formula_unit": 26.0, "formation_energy_with_spin_orbit_eV_per_atom": -1.786, "band_gap_with_spin_orbit_eV": 0.0, "states_at_fermi_level_with_spin_orbit_per_eV_per_atom": 0.09, "dimensions_of_bonding": 3, "is_polar": false, "nearest_neighbours_Å": {"Mn–O": 1.88, "Po–O": 2.35}, "neighbours": {"Mn1, Mn2 and Mn3": "6 O at 1.88 to 2.07 Å [MnO₆ octahedron, angles 80 to 102°]", "Mn4": "6 O at 1.88 to 2.01 Å [MnO₆ octahedron, angles 81 to 99°]", "Po": "4 O (2 at 2.35 and 2 at 2.37 Å) [PoO₄ square]", "O1 and O3": "3 Mn at 1.98 to 2.07 Å and 1 Po at 2.35 to 2.37 Å", "O2, O4, O5 and O8": "3 Mn at 1.88 to 1.91 Å", "O6 and O7": "3 Mn at 1.91 to 1.93 Å"}, "shortest_distances_of_other_pairs_Å": {"Mn–Mn": 2.89, "Mn–Po": 3.78}, "lowest_mixture_of_other_formulas": [{"formula": "Mn5O8", "space_group": "C2/m", "share_of_atoms": 0.52, "formation_energy_eV_per_atom": -1.976, "structure_is_from": "the Materials Project"}, {"formula": "MnO2", "space_group": "P4_2/mnm", "share_of_atoms": 0.36, "formation_energy_eV_per_atom": -1.836, "structure_is_from": "the Materials Project"}, {"formula": "PoO2", "space_group": "Pbca", "share_of_atoms": 0.12, "formation_energy_eV_per_atom": -1.189, "structure_is_by_analogy": true}], "energy_above_that_mixture_meV_per_atom": 52}, "notes_on_the_results": {"notes": ["Another state ties with parallel spins, which are shown by convention.", "The crystal's relaxation began in space group P1 with 25 atoms in the primitive cell, and ended within 0.03 Å of the higher symmetry of space group P-1.", "Through their 6 O, Mn1 and Mn2 each share edges with 4 Mn, and corners with 4 Mn (Mn–O–Mn 128 to 131°) and 2 Po. Through their 6 O, Mn3 and Mn4 each share edges with 4 Mn, and corners with 4 Mn (Mn–O–Mn 128 to 131°) and 1 Po. Through its 4 O, Po shares corners with 12 Mn.", "The formation energy is relative to Mn's fitted energy, simple cubic Po and O₂'s fitted energy.", "The PoO₂ in the mixture lies 73 meV per atom below a measured form, which is in space group Fm-3m (COD 1534201).", "No other structure of this formula was found to lie lower.", "The magnetic order is undecided, since the lowest states are too close to rank with confidence.", "Occupations of the d shells' natural orbitals, out of 1 for each spin, with U = 1.7 eV on Mn: Mn3, majority 0.99 × 3, 0.56, 0.54 and minority 0.29, 0.28, 0.12, 0.11, 0.08; Mn4, majority 0.99 × 3, 0.61, 0.53 and minority 0.29, 0.27, 0.11, 0.10, 0.08; Mn2, majority 0.99 × 3, 0.73, 0.53 and minority 0.27, 0.23, 0.10, 0.09, 0.07; Mn1, majority 0.99 × 3, 0.71, 0.51 and minority 0.27, 0.24, 0.11, 0.09, 0.07.", "The electrons with a U may settle in several states, and this is the lowest that a search found in this cell.", "It has no gap, as the valence and conduction bands overlap, by at least 0.22 eV.", "With spin–orbit coupling any gap is at most 0.01 eV.", "The crystal comes out as a metal with its U, which suits insulators: a U favours moments, and an order of charges or orbitals that would open a gap can be missed."]}, "run_times": {"relaxation_and_ground_state": ["r²SCAN+U single point, 68 runs (spin-polarised): from 20 s (25 atoms, 24 k-points, light settings) to 8.6 min (100 atoms, 20 k-points, light settings) on 16 vCPUs, summing to 2.0 h.", "r²SCAN+U search for the lowest filling of the orbitals, 2 runs (25 atoms, 12 k-points, spin-polarised, light settings): 69 s to 2.7 min each on 4 vCPUs (Intel Xeon).", "r²SCAN+U search for the lowest filling of the orbitals (50 atoms, 6 k-points, spin-polarised, light settings): 1.7 min on 16 vCPUs (Intel Xeon).", "r²SCAN+U relaxation, 13 runs (spin-polarised): from 6.2 min (25 atoms, 160 k-points, 2 steps) to 4.0 h (50 atoms, 72 k-points, 21 steps) on 16 vCPUs (Intel Xeon), summing to 14 h.", "r²SCAN+U single point with band energies, 5 runs (25 atoms, 324 k-points, spin-polarised): from 6.2 min (bands at 15 k-points) to 10 min (bands at 194 k-points) on 16 vCPUs (Intel Xeon), summing to 43 min.", "r²SCAN+U single point with density of states (25 atoms, 72 k-points, 576-point k-mesh for the density of states, spin-polarised): 13 min on 16 vCPUs (Intel Xeon).", "r²SCAN+U+SOC single point with density of states (25 atoms, 72 k-points, 576-point k-mesh for the density of states): 39 min on 16 vCPUs (Intel Xeon).", "r²SCAN+U+SOC single point with band energies (25 atoms, 72 k-points, bands at 22 k-points): 12 min on 16 vCPUs (AMD EPYC).", "Together these used 278 vCPU-hours."]}}